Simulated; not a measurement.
{"formula": "Y2Ni3CuSi4", "space_group": "P-4m2", "property": "optical response and colour of a metal", "method": {"name": "r²SCAN", "program": "dft", "known_error": "In our tests on 21 metals, its reflectance near 633 nm missed the measured one by 4 percentage points in the median, but by 19 to 28 in copper, TiN and AuAl₂, and in an earlier test by 38 in VN."}, "notes": ["The spectrum is that of independent particles, without local fields or spin–orbit coupling. The free electrons' damping isn't calculated, but taken as 0.1 eV. The transitions between bands are smeared by 0.1 eV, and their lifetimes, which would smooth peaks and dips, are left out.", "A reflectance is a flat surface's at normal incidence, and the colour is that of its mirror reflection in daylight. They and ε are means over polarisations. The film is free-standing and has that mean ε, and the sunlight is AM1.5G. The sphere is far smaller than the wavelength, and a value for a range is a mean over photon energy.", "The lowest plasmon is taken as the first energy at which ε₁ rises through zero with an ε₂ under 2, or under 5 if that zero is sharp. The strongest peak of energy loss can lie far higher. Over 8 eV ε₁ often grazes zero, so the plasmon can be many eV wide, and another zero could have counted. Its energy hasn't been tested against measurement."], "values": {"unscreened_plasma_energy_of_free_electrons_eV": 5.21, "least_unscreened_plasma_energy_over_polarisations_eV": 4.37, "polarisation_of_plasmon_and_onset": "across c", "lowest_plasmon_eV": 17.22, "interband_onset_eV": null, "reflectance_percent": {"450 nm": 42, "550 nm": 43, "633 nm": 48, "650 nm": 50}, "permittivity_at_633_nm": {"ε1": -1.2, "ε2": 11}, "interband_ε2": {"0.5 eV": 42, "0.75 eV": 31, "1 eV": 31, "1.25 eV": 20, "1.5 eV": 13, "2 eV": 11, "3 eV": 11, "5 eV": 8.9}, "plasmonic_quality_−ε1/ε2_at_633_nm": 0.11, "colour_CIELAB": {"L*": 72, "a*": 4, "b*": 2, "C*": 5}, "sunlight_absorbed_by_an_opaque_piece_percent": 42, "daylight_through_a_10_nm_film_percent": 38, "width_of_hyperbolic_range_eV": 0.0, "absorption_of_a_small_sphere_in_water_um2_per_um3": {"400 to 700 nm": 20, "700 to 1350 nm": 7.6}, "mean_interband_ε2_from_800_to_2500_nm": 27}, "structure": {"cell": {"a": 3.951, "c": 9.516}, "sites": [["Y", "2g", 0, 0.5, 0.2517], ["Ni", "1a", 0, 0, 0], ["Ni", "2g", 0, 0.5, 0.6231], ["Cu", "1b", 0.5, 0.5, 0], ["Si", "1c", 0.5, 0.5, 0.5], ["Si", "1d", 0, 0, 0.5], ["Si", "2g", 0, 0.5, 0.8655]], "relaxed_in": "r²SCAN", "starting_structure": "a calculated one from the Alexandria database"}, "ground_state": {"method": "r²SCAN", "program": "dft", "energy_above_hull_meV_per_atom": 3, "magnetic_order": "none"}, "notes_on_the_results": {"notes": ["The free electrons' plasma energy is 5.21 eV (5.6 across c and 4.4 along c). The plasmon is given for light polarised across c, where the crystal conducts best. That polarisation's ε₁ first rises through zero at 1.75 eV, but with an ε₂ of 11 that is too damped to count as a plasmon. The lowest zero that is sharp, or has little loss, is the plasmon at 17.22 eV.", "For light polarised across c, the ε₂ of the transitions between bands is already over 1 at 0.3 eV, the lowest energy that is looked at, so no onset is given. A clear window, in which it stays under 1 just above the plasmon, is looked for only where the plasmon lies under 5 eV.", "At 633 nm, by axis, ε is 0.65 + 12i across c and −5.1 + 8.7i along c. Depending on the polarisation, it reflects 45% across c and 56% along c, a contrast of 11 points.", "The absorption of a small sphere of it in water has no strong, clear peak between 0.5 and 5 eV, but rises to 49 μm² per μm³ by 5 eV. The sphere's plasmon needs ε₁ near −3.5 and a small ε₂.", "From 5.02 eV to 5.73 eV, ε₁ is negative for one polarisation and positive for another, and that is the widest of several such stretches. But to count as hyperbolic it has to be larger in size than ε₂ in both, and no such range is 0.05 eV wide. Within that stretch it comes nearest at 5.20 eV, where ε is 0.77 + 9.0i across c and −0.65 + 8.1i along c."]}, "run_times": {"this_property": ["r²SCAN single point with independent-particle optics (10 atoms, 384 k-points, 192-point k-mesh for the optics, 129 bands, k·p interpolation between the k-points): 87 s on 4 vCPUs (AMD EPYC)."]}}